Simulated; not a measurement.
{"formula": "CuPtTe4", "space_group": "P2/m", "property": "optical response and colour of a metal", "method": {"name": "r²SCAN+rVV10", "program": "dft", "known_error": "In our tests on 21 metals, its reflectance near 633 nm missed the measured one by 4 percentage points in the median, but by 19 to 28 in copper, TiN and AuAl₂, and in an earlier test by 38 in VN."}, "notes": ["The spectrum is that of independent particles, without local fields or spin–orbit coupling. The free electrons' damping isn't calculated, but taken as 0.1 eV. The transitions between bands are smeared by 0.1 eV, and their lifetimes, which would smooth peaks and dips, are left out.", "A reflectance is a flat surface's at normal incidence, and the colour is that of its mirror reflection in daylight. They and ε are means over polarisations. The film is free-standing and has that mean ε, and the sunlight is AM1.5G. The sphere is far smaller than the wavelength, and a value for a range is a mean over photon energy.", "The lowest plasmon is taken as the first energy at which ε₁ rises through zero with an ε₂ under 2, or under 5 if that zero is sharp. The strongest peak of energy loss can lie far higher. Over 8 eV ε₁ often grazes zero, so the plasmon can be many eV wide, and another zero could have counted. Its energy hasn't been tested against measurement."], "values": {"unscreened_plasma_energy_of_free_electrons_eV": 3.88, "least_unscreened_plasma_energy_over_polarisations_eV": 2.68, "polarisation_of_plasmon_and_onset": "in the direction in which the crystal conducts best", "lowest_plasmon_eV": 17.75, "interband_onset_eV": null, "reflectance_percent": {"450 nm": 51, "550 nm": 55, "633 nm": 54, "650 nm": 54}, "permittivity_at_633_nm": {"ε1": -1.6, "ε2": 18}, "interband_ε2": {"0.5 eV": 48, "0.75 eV": 35, "1 eV": 30, "1.25 eV": 25, "1.5 eV": 21, "2 eV": 18, "3 eV": 9.0, "5 eV": 7.9}, "plasmonic_quality_−ε1/ε2_at_633_nm": 0.09, "colour_CIELAB": {"L*": 79, "a*": -2, "b*": 3, "C*": 4}, "sunlight_absorbed_by_an_opaque_piece_percent": 43, "daylight_through_a_10_nm_film_percent": 27, "width_of_hyperbolic_range_eV": 0.0, "absorption_of_a_small_sphere_in_water_um2_per_um3": {"400 to 700 nm": 18, "700 to 1350 nm": 5.8}, "mean_interband_ε2_from_800_to_2500_nm": 31}, "structure": {"cell": {"a": 6.419, "b": 4.026, "c": 6.884, "beta": 119.07}, "sites": [["Cu", "1a", 0, 0, 0], ["Pt", "1h", 0.5, 0.5, 0.5], ["Te", "2m", 0.4616, 0, 0.2275], ["Te", "2n", 0.0248, 0.5, 0.2828]], "relaxed_in": "r²SCAN+rVV10", "starting_structure": "a calculated one from the Alexandria database"}, "ground_state": {"method": "r²SCAN+rVV10", "program": "dft", "energy_above_hull_meV_per_atom": 76, "magnetic_order": "none"}, "notes_on_the_results": {"notes": ["The free electrons' plasma energy is 3.88 eV (4.9 at 3° from c, 3.7 along b and 2.7 nearly perpendicular to the bc plane). The plasmon is given for light polarised in the direction in which the crystal conducts best. With the transitions between bands, the lowest plasmon lies at 17.75 eV, where that polarisation's ε₁ rises through zero and ε₂, with the free electrons' part, is 0.56.", "Up to 8 eV, the mean ε₂ of the transitions between bands has a local peak of 9.8 at 5.4 eV. For light polarised in the direction in which the crystal conducts best, the ε₂ of the transitions between bands is already over 1 at 0.3 eV, the lowest energy that is looked at, so no onset is given. A clear window, in which it stays under 1 just above the plasmon, is looked for only where the plasmon lies under 5 eV.", "At 633 nm, by axis, ε is −12 + 21i at 9° from c, 3.6 + 20i along b and 3.8 + 14i nearly perpendicular to the bc plane. Depending on the polarisation, the reflectance runs from 44 to 68%, a contrast of 24 points.", "Between 0.5 and 5 eV, a small sphere of it in water absorbs with its most prominent peak at 3.60 eV, where its cross-section for each volume is 53 μm² per μm³ and ε is −2.8 + 5.0i for the polarisation that absorbs most. The sphere's plasmon needs ε₁ near −3.5 and a small ε₂.", "From 0.40 eV to 5.65 eV, ε₁ is negative for one polarisation and positive for another, and that is the widest of several such stretches. But to count as hyperbolic it has to be larger in size than ε₂ in both, and no such range is 0.05 eV wide. Within that stretch it comes nearest at 3.75 eV, where ε is −2.1 + 4.7i at 11° from c and 3.3 + 7.6i at 19° from a."]}, "run_times": {"this_property": ["r²SCAN+rVV10 single point with independent-particle optics (6 atoms, 396 k-points, 198-point k-mesh for the optics, 101 bands, k·p interpolation between the k-points): 2.1 min on 4 vCPUs (Intel Xeon)."]}}